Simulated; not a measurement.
{"formula": "Al3BC3", "space_group": "P6_3cm", "property": "point defect", "of": {"defect": "Mg on Al's site", "site": ["Al", "6c", 0.3474, 0, 0.8894]}, "method": {"name": "HSE06 supercell at one k-point, with the atoms held where r²SCAN left them after a search in PBEsol, and corrected for its size", "program": "VASP 6.6.1, with our DFT code for the band gap and the permittivities, and pydefect 0.10.1 for the correction"}, "notes": ["Only the nearest neighbours are listed, so longer bonds may be left out.", "The remaining notes are on the crystal's structure and ground state.", "The gap in r²SCAN is typically 20 to 30% too narrow, by our tests."], "caution": "Some of these results are doubtful; see the notes after them.", "values": {"host_band_gap_eV": 2.58, "stable_charges": [0, -1], "transition_levels": [{"charges": "0/-1", "above_valence_band_eV": null, "below_conduction_band_eV": null}]}, "structure": {"cell": {"a": 5.901, "c": 15.854}, "sites": [["Al", "2a", 0, 0, 0], ["Al", "4b", "1/3", "2/3", 0.0288], ["Al", "6c", 0.3201, 0, 0.1442], ["Al", "6c", 0.3474, 0, 0.8894], ["B", "2a", 0, 0, 0.2767], ["B", "4b", "1/3", "2/3", 0.2608], ["C", "2a", 0, 0, 0.186], ["C", "2a", 0, 0, 0.3665], ["C", "4b", "1/3", "2/3", 0.1702], ["C", "4b", "1/3", "2/3", 0.3512], ["C", "6c", 0.3331, 0, 0.0169]], "relaxed_in": "r²SCAN", "starting_structure": "a calculated one from the Alexandria database"}, "ground_state": {"method": "r²SCAN", "program": "our DFT code", "energy_above_hull_meV_per_atom": 0, "magnetic_order": "none"}, "notes_on_the_results": {"notes": ["Charges from +1 to −1 were calculated, in a supercell of 126 atoms whose images lie 10.2 Å apart. There, at one mean-value k-point, away from Γ, VASP relaxed nine defect structures with PBEsol, and then, with r²SCAN, the best at each charge that the defect held. A relaxation stops, often at its first step in the second functional, once it is predicted to gain under 4 meV more in the first or 8 meV in the second, and that gain is counted. One that runs out of steps may have up to 50 meV left. The size correction (after Kumagai and Oba) uses a static permittivity of 8.8 to 16.7 by axis. Of three sites it is on the one that is lowest at a charge of −1, by 0.56 and 0.66 eV in PBEsol. Its other charges were started only there, and on another site its levels may differ. Of the four sites that Al has, only three were calculated.", "VASP then ran HSE06 on three of the defect's structures and on the perfect cell, with the atoms held. Those are the states that were stable in r²SCAN or might become so, and the hybrid hasn't tested any other charge. The valence-band top is the perfect cell's highest level, moved by r²SCAN's step from its k-point to the true top, and the gap of 2.6 eV is HSE06's by our DFT code.", "A carrier is widely spread in the hybrid. In so small a cell its exchange with itself and the size correction then make its level too deep, so that isn't settled. In our tests such acceptors came out 0.15 to 0.35 eV deeper than measured.", "As the Fermi level rises through the gap, the defect's charge goes from 0 to −1. (0/−1) isn't settled, and came out 0.21 eV above the valence-band top and 2.36 eV below the conduction-band bottom. No positive state was found to be stable in the gap (though the crossing (+1/0) lies only 0.21 eV inside the valence band).", "Counting from the valence-band top, the study from r²SCAN's energies, in the same gap, has (0/−1) not settled.", "At a charge of −1, it has 4 C at 2.14 to 2.21 Å, where Al had 4 C at 2.02 to 2.08 Å. At a charge of 0, with one unpaired electron and 44% of the atoms' spin on five C, it has 4 C at 2.15 to 2.21 Å, where Al had 4 C at 2.02 to 2.08 Å.", "At a charge of 0 a carrier has a wide orbital, which in so small a cell gains up to 0.09 eV too much by exchange with itself, so it may be bound that much less. At a charge of 0 the structure wasn't relaxed in the hybrid, and may spread the hole too far in so polar a crystal, so its level may be deeper.", "HSE06 often makes so wide a gap too narrow, by a few tenths of an eV or, in the widest, by over 2 eV, so levels may lie further from one edge or both than is given, and one just inside the true gap may be missed."], "on_the_method": {"known_error": "Only two deep acceptors' levels were checked, which were 0.06 and 0.13 eV deeper than measured."}}, "run_times": {"this_property": ["Our DFT code, r²SCAN single point (42 atoms, 32 k-points): 20 s on 4 vCPUs (Intel Xeon).", "Our DFT code, HSE06 single point with band energies (42 atoms, 32 k-points, bands at 1 k-point): 2.8 min on 16 vCPUs (Intel Xeon).", "Our DFT code, r²SCAN single point with band energies (42 atoms, 50 k-points, bands at 4 k-points): 18 s on 16 vCPUs (Intel Xeon).", "Our DFT code, r²SCAN DFPT Γ-point phonons, permittivity and Born charges with their ground state (42 atoms, 50 k-points, further k-points of its own for the field's response): 4.0 min on 16 vCPUs (Intel Xeon).", "pydefect, finite-size charge corrections, 15 runs: 2 to 8 s each on 4 vCPUs (AMD EPYC), summing to 69 s.", "Its runs, timed or not, include those on the perfect crystal, and the semilocal search for the defect's structures."]}}